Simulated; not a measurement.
{"formula": "Nd4O4Se3", "space_group": "Amm2", "property": "Seebeck coefficient against doping and temperature", "of": {"carriers": "electrons"}, "method": {"name": "Boltzmann equation at a constant relaxation time, on r²SCAN's bands with spin–orbit coupling", "program": "VASP 6.6.1 and BoltzTraP2 26.3.1", "known_error": "In our only tests with gaps over 1 eV in r²SCAN, on three oxides and TiCoSb, whose gaps reach 2.2 eV, it fell short of all 14 measured coefficients, typically by a third."}, "notes": ["The bands are VASP's, with its own PAW files, since our DFT code can't give spin–orbit coupling with the PAW files that we made to hold 4f in the core. So their gap without the coupling can differ from the ground state's.", "BoltzTraP2 interpolated the bands from 642 k-points that symmetry leaves distinct, and misses further points near the edges by about 1 meV.", "Each mass is that of one parabolic band with as many electrons and the same conductivity or Seebeck coefficient.", "While one sign of carrier conducts, the coefficient depends on how the relaxation time changes with energy, and not on its length. The second set of values has scattering in proportion to the density of states, which in doped crystals missed measurements by more, nearly always falling short, and sometimes had the wrong sign.", "Doping only moves the Fermi level in the static crystal's bands, which is crude at 10²¹ per cm³. Phonon drag and polarons are left out, and whether the crystal can be so doped or so heated isn't calculated.", "The remaining notes are on the crystal's structure and ground state.", "Nd is calculated as trivalent, with its 4f electrons held in the core, so their moment and levels are left out. Its PAW file is pslibrary's, regenerated with an added f projector that was set by agreement with VASP.", "The gap in r²SCAN is typically 20 to 30% too narrow, by our tests."], "caution": "Some of these results are doubtful; see the notes after them.", "structure": {"cell": {"a": 8.494, "b": 4.016, "c": 12.955}, "sites": [["Nd", "2a", 0, 0, 0], ["Nd", "2b", 0.5, 0, 0.017], ["Nd", "4c", 0.2367, 0, 0.6827], ["O", "2a", 0, 0, 0.5875], ["O", "2b", 0.5, 0, 0.6151], ["O", "4c", 0.244, 0, 0.087], ["Se", "2a", 0, 0, 0.3112], ["Se", "4c", 0.3541, 0, 0.3551]], "relaxed_in": "r²SCAN", "starting_structure": "a measured one from the Crystallography Open Database"}, "values": {"net_doping_per_cm3": [1e+18, 1e+19, 1e+20, 1e+21], "seebeck_coefficient_microvolt_per_K": {"300 K": [-468, -276, -126, -37], "600 K": [-587, -390, -208, -68], "900 K": [-647, -450, -258, -90]}, "seebeck_coefficient_with_scattering_by_density_of_states_microvolt_per_K": {"300 K": [-391, -201, -59, -17], "600 K": [-501, -306, -136, -52], "900 K": [-574, -377, -195, -81]}, "seebeck_coefficient_by_axis_microvolt_per_K": {"a": {"300 K": [-470, -279, -128, -38], "600 K": [-590, -393, -210, -69], "900 K": [-650, -452, -260, -92]}, "b": {"300 K": [-451, -259, -106, -3], "600 K": [-552, -355, -171, -10], "900 K": [-599, -401, -208, -22]}, "c": {"300 K": [-420, -225, -48, -14], "600 K": [-490, -292, -96, 21], "900 K": [-532, -333, -136, 29]}}, "conductivity_over_relaxation_time_1e18_per_ohm_m_s": {"300 K": [0.11, 1.1, 9.8, 79], "600 K": [0.096, 0.95, 9.1, 77], "900 K": [0.088, 0.88, 8.6, 74]}, "conductivity_over_relaxation_time_by_axis_1e18_per_ohm_m_s": {"a": {"300 K": [0.3, 2.9, 28, 230], "600 K": [0.27, 2.7, 26, 230], "900 K": [0.25, 2.5, 25, 220]}, "b": {"300 K": [0.016, 0.15, 1.2, 4.9], "600 K": [0.011, 0.11, 0.99, 4.3], "900 K": [0.0087, 0.086, 0.79, 3.8]}, "c": {"300 K": [0.008, 0.075, 0.43, 0.28], "600 K": [0.004, 0.038, 0.26, 0.28], "900 K": [0.0022, 0.022, 0.17, 0.28]}}, "undoped_seebeck_coefficient_microvolt_per_K": {"900 K": -341}, "undoped_seebeck_coefficient_with_scattering_by_density_of_states_microvolt_per_K": {"900 K": -780}, "undoped_seebeck_coefficient_by_axis_microvolt_per_K": {"a": {"900 K": -441}, "b": {"900 K": 609}, "c": {"900 K": 267}}, "undoped_conductivity_over_relaxation_time_1e18_per_ohm_m_s": {"900 K": 0.00047}, "undoped_conductivity_over_relaxation_time_by_axis_1e18_per_ohm_m_s": {"a": {"900 K": 0.0013}, "b": {"900 K": 0.00012}, "c": {"900 K": 2e-05}}, "undoped_carriers_of_each_sign_per_cm3": {"900 K": 3600000000000000.0}, "fermi_level_above_the_conduction_band_bottom_eV": {"300 K": [-0.07, -0.01, 0.08, 0.31], "600 K": [-0.21, -0.09, 0.05, 0.3], "900 K": [-0.38, -0.2, 0.0, 0.29]}, "conductivity_mass_in_electron_masses": {"300 K": [0.26, 0.27, 0.29, 0.36], "600 K": [0.29, 0.3, 0.31, 0.37], "900 K": [0.32, 0.32, 0.33, 0.38]}, "seebeck_mass_in_electron_masses": {"300 K": [0.82, 0.84, 1.0, 1.2], "600 K": [1.0, 1.0, 1.1, 1.2], "900 K": [1.1, 1.1, 1.1, 1.1]}, "highest_power_factor_over_relaxation_time_1e10_W_per_m_K2_s": {"300 K": 17, "600 K": 47, "900 K": 76}, "doping_at_that_power_factor_per_cm3": {"300 K": 2e+20, "600 K": 3e+20, "900 K": 4e+20}, "seebeck_coefficient_at_that_power_factor_microvolt_per_K": {"300 K": -95, "600 K": -134, "900 K": -154}, "with_a_coefficient_of_at_least_100_microvolt_per_K": {"highest_power_factor_over_relaxation_time_1e10_W_per_m_K2_s": {"300 K": 17}, "doping_at_that_power_factor_per_cm3": {"300 K": 2e+20}, "seebeck_coefficient_at_that_power_factor_microvolt_per_K": {"300 K": -102}}, "gap_of_these_bands_eV": 1.71}, "ground_state": {"method": "r²SCAN", "program": "our DFT code", "energy_above_hull_meV_per_atom": 0, "magnetic_order_without_4f_moments": "none"}, "repeats": [{"of": "Boltzmann transport at a constant relaxation time", "report": ["It gave no result. No second program here can calculate this crystal's bands in r²SCAN with spin–orbit coupling."]}], "notes_on_the_results": {"notes": ["The bands have a gap of 1.71 eV, against a gap of 1.73 eV without spin–orbit coupling. The 4f electrons of Nd are held in the core. That leaves out their moments, which would scatter the carriers, and their levels, which may lie in the gap and trap them.", "Within 0.3 eV of their bottom, the conduction bands have minima at the zone-boundary point k = (0.5, 0, 0) (one valley). Here k is in the reciprocal axes of the conventional cell. Valleys with a barrier of under 15 meV between them count as one.", "The undoped values hang on the gap, and the coefficient above all on the assumption that electrons and holes have the same relaxation time. At 900 K they hold only for a perfect crystal, since a real one's defects can outnumber so few carriers. At 900 K the coefficient can be tens of μV/K off, since the sums count no state over 18 kT from the Fermi level. At 300 and 600 K the gap is too wide for the sums to give them.", "The values without an axis are for grains of all orientations side by side. It can conduct under 5% as well along b and along c as it does at best, so the coefficient there is of little use.", "The highest power factor is sought among the dopings of 10¹⁷ to 10²¹ per cm³ that give the coefficient the carriers' own sign, and leave the Fermi level within 0.5 eV of the gap. At 300 K its coefficient is under 100 μV/K in size, so the carriers' own conduction of heat would leave a poor thermoelectric."]}, "run_times": {"this_property": ["VASP, r²SCAN single point, 2 runs (11 atoms): 66 s (24 k-points, light settings) and 3.3 min (96 k-points) on 4 vCPUs (AMD EPYC).", "VASP, r²SCAN single point with band energies (11 atoms, 48 k-points, bands at 85 k-points): 8.5 min on 4 vCPUs (AMD EPYC).", "VASP, r²SCAN+SOC single point with band energies, 4 runs (11 atoms, 48 k-points): from 11 min (bands at 40 k-points) to 42 min (bands at 251 k-points) on 16 vCPUs, summing to 1.8 h.", "BoltzTraP2, band interpolation and Boltzmann transport (11 atoms, 12 bands, 642 irreducible k-points): 25 s on 4 vCPUs (AMD EPYC).", "BoltzTraP2, band interpolation and search for valleys (11 atoms, 12 bands, 642 irreducible k-points): 21 s on 4 vCPUs (AMD EPYC).", "Together these used 30 vCPU-hours."]}}